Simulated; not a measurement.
{"formula": "NiSnF4", "space_group": "P-1", "property": "effective masses", "method": {"name": "r²SCAN+U without spin–orbit coupling or phonons, as the bare bands' conductivity masses, averaged over each edge's carriers at 300 K", "program": "The DFT code and BoltzTraP2 26.3.1", "known_error": "We have no test on magnets, whose masses depend strongly on the functional and the U."}, "notes": ["A carrier's mass is the harmonic mean over directions.", "The distance to the next band is the least at one k-point, among the states within 0.1 eV of the edge.", "Spin–orbit coupling on its heavy atoms can change the masses markedly.", "The moments are held in their order, which a real crystal may have lost at 300 K. Another order, even of nearly the same energy, can halve or double a heavy mass.", "These masses can depend strongly on the U, and with the same U two codes differed by a quarter in one of our tests. Real carriers in such a crystal may hop as small polarons, which are left out.", "The remaining notes are on the crystal's structure and ground state.", "In our tests on five chlorides and bromides, the gap in r²SCAN with a U was up to 1.5 eV too narrow. We have tested no fluoride, whose gap may be several eV too narrow.", "r²SCAN+U can choose the wrong magnetic order, or give one to a crystal that really has none."], "structure": {"cell": {"a": 4.989, "b": 5.419, "c": 6.609, "alpha": 73.2, "beta": 70.74, "gamma": 89.8}, "sites": [["Ni", "1a", 0, 0, 0], ["Ni", "1e", 0.5, 0.5, 0], ["Sn", "2i", 0.2326, 0.7323, 0.57], ["F", "2i", 0.0181, 0.9698, 0.3072], ["F", "2i", 0.1855, 0.4514, 0.3014], ["F", "2i", 0.2354, 0.3476, 0.8818], ["F", "2i", 0.3484, 0.8292, 0.8785]], "relaxed_in": "r²SCAN+U (U = 2.4 eV on Ni)", "starting_structure": "a calculated one from the Alexandria database"}, "values": {"electron_mass_mₑ": 2.2, "electron_masses_by_direction_mₑ": {"at 15° from [110]": 1.1, "at 12° from [1−10]": 2.8, "at 6° from the normal to the ab plane": 16}, "electron_density_of_states_mass_mₑ": 4.3, "effective_density_of_conduction_states_at_300_K_per_cm3": 2.3e+20, "distance_to_the_next_conduction_band_of_its_spin_eV": 0.07, "hole_mass_mₑ": 1.7, "hole_masses_by_direction_mₑ": {"at 6° from b": 0.85, "at 8° from a": 2.0, "at 8° from the normal to the ab plane": 8.7}, "hole_density_of_states_mass_mₑ": 2.1, "effective_density_of_valence_states_at_300_K_per_cm3": 7.6e+19, "distance_to_the_next_valence_band_of_its_spin_eV": 0.02}, "ground_state": {"method": "r²SCAN+U", "program": "dft", "energy_above_hull_meV_per_atom": 20, "magnetic_order": "antiferromagnetic"}, "notes_on_the_results": {"notes": ["The magnetic cell is twice as large as the crystal's primitive cell. That folds the bands, so the next band can be the same one, brought from another wavevector."]}, "run_times": {"this_property": ["r²SCAN+U single point with band energies, 6 runs (24 atoms, 144 k-points, spin-polarised): from 23 s (bands at 1 k-point) to 94 s (bands at 320 k-points) on 16 vCPUs (AMD EPYC), summing to 6.5 min.", "BoltzTraP2, band interpolation and Boltzmann transport (24 atoms, 12 bands, 596 irreducible k-points): 10 s on 4 vCPUs (AMD EPYC).", "Together these used 1.7 vCPU-hours."]}}